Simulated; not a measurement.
{"formula": "ErAu4", "space_group": "I4/m", "property": "optical response and colour of a metal", "method": {"name": "r²SCAN", "program": "our DFT code", "known_error": "In our tests on 21 metals, its reflectance near 633 nm missed the measured one by 4 percentage points in the median, but by 19 to 28 in copper, TiN and AuAl₂, and in an earlier test by 38 in VN."}, "notes": ["The spectrum is that of independent particles, without local fields or spin–orbit coupling. The free electrons' damping isn't calculated, but taken as 0.1 eV. The transitions between bands are smeared by 0.1 eV, and their lifetimes, which would smooth peaks and dips, are left out.", "A reflectance is a flat surface's at normal incidence, and the colour is that of its mirror reflection in daylight. They and ε are means over polarisations. The film is free-standing and has that mean ε, and the sunlight is AM1.5G. The sphere is far smaller than the wavelength, and a value for a range is a mean over photon energy.", "r²SCAN puts the filled d bands of Au too high, so any transitions from them begin too low, in a true metal by some tenths of an eV. The 4f electrons of Er are held in the core, so every transition from or to them is missing.", "The lowest plasmon is taken as the first energy at which ε₁ rises through zero with an ε₂ under 2, or under 5 if that zero is sharp. The strongest peak of energy loss can lie far higher. Over 8 eV ε₁ often grazes zero, so the plasmon can be many eV wide, and another zero could have counted. Its energy hasn't been tested against measurement.", "The remaining notes are on the crystal's structure and ground state.", "Er is calculated as trivalent, with its 4f electrons held in the core, so their moment and levels are left out. Its PAW file is pslibrary's, regenerated with an added f projector that was set by agreement with VASP.", "The ground state's values with spin–orbit coupling are our DFT code's without it, plus the changes that VASP finds in r²SCAN, since our DFT code can't add it with our PAW files that hold 4f electrons in the core."], "values": {"unscreened_plasma_energy_of_free_electrons_eV": 5.1, "polarisation_of_plasmon_and_onset": "none, as they are those of the mean ε", "lowest_plasmon_eV": 11.64, "interband_onset_eV": null, "reflectance_percent": {"450 nm": 56, "550 nm": 59, "633 nm": 60, "650 nm": 61}, "permittivity_at_633_nm": {"ε1": -5.7, "ε2": 22}, "interband_ε2": {"0.5 eV": 12, "0.75 eV": 14, "1 eV": 22, "1.25 eV": 37, "1.5 eV": 32, "2 eV": 21, "3 eV": 10, "5 eV": 7.7}, "plasmonic_quality_−ε1/ε2_at_633_nm": 0.26, "colour_CIELAB": {"L*": 82, "a*": -2, "b*": 3, "C*": 4}, "sunlight_absorbed_by_an_opaque_piece_percent": 40, "daylight_through_a_10_nm_film_percent": 22, "width_of_hyperbolic_range_eV": 0.0, "absorption_of_a_small_sphere_in_water_um2_per_um3": {"400 to 700 nm": 17, "700 to 1350 nm": 4.3}, "mean_interband_ε2_from_800_to_2500_nm": 24}, "structure": {"cell": {"a": 6.716, "c": 4.157}, "sites": [["Er", "2a", 0, 0, 0], ["Au", "8h", 0.1994, 0.3996, 0]], "relaxed_in": "r²SCAN", "starting_structure": "a calculated one from the Materials Project"}, "ground_state": {"method": "r²SCAN", "program": "our DFT code", "energy_above_hull_meV_per_atom": 0, "magnetic_order_without_4f_moments": "none"}, "notes_on_the_results": {"notes": ["The mean ε₁ first rises through zero at 0.86 eV, but with an ε₂ of 23 that is too damped to count as a plasmon. The lowest zero that is sharp, or has little loss, is the plasmon at 11.64 eV.", "Up to 8 eV, the mean ε₂ of the transitions between bands has a local peak of 37 at 1.3 eV. It is already over 1 at 0.3 eV, the lowest energy that is looked at, so no onset is given. A clear window, in which it stays under 1 just above the plasmon, is looked for only where the plasmon lies under 5 eV.", "At 633 nm, by axis, ε is −0.23 + 20i across c and −17 + 25i along c. Depending on the polarisation, it reflects 54% across c and 71% along c, a contrast of 17 points.", "The absorption of a small sphere of it in water has no strong, clear peak between 0.5 and 5 eV, but rises to 58 μm² per μm³ by 5 eV. The sphere's plasmon needs ε₁ near −3.5 and a small ε₂.", "From 5.34 eV to 6.41 eV, ε₁ is negative for one polarisation and positive for another, and that is the widest of several such stretches. But to count as hyperbolic it has to be larger in size than ε₂ in both, and no such range is 0.05 eV wide. Within that stretch it comes nearest at 6.36 eV, where ε is −0.52 + 6.5i across c and 0.84 + 9.0i along c."]}, "run_times": {"this_property": ["Our DFT code, r²SCAN single point with independent-particle optics (5 atoms, 768 k-points, 33 empty bands): 12 min on 4 vCPUs (AMD EPYC)."]}}